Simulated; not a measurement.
{"material": "amorphous Sm₀.₆Ti₀.₄O₁.₇ on GaN", "family": "amorphous insulators on GaN and silicon carbide", "design": {"channel": "GaN", "host": "Sm", "guest": "Ti", "share": 0.4, "nitrogen": 0}, "what": "one periodic stack of amorphous Sm₀.₆Ti₀.₄O₁.₇ and GaN(0001), with two interfaces", "formula": "Ga120Sm24Ti16H18N120O77", "method": "Quenched from the melt with the learned potential PET-MAD, and partly relaxed in r²SCAN (our DFT code) with the channel's inner planes held. The barriers use this stack's line-up, HSE06 edges for the channel, and dielectric-dependent PBE0 edges for the vibrating glass. The channel is two mirrored halves, whose backs are capped with hydrogen and face each other across a gap.", "check_against_measurements": {"summary": "Barriers for holes were compared with 18 photoemission values from three groups, mostly of simple oxides on GaN. A change of insulator within one group's values was 0.63 eV off, against 1.03 eV for predicting no change, but among the metal oxides alone it was hardly better than predicting no change. Barriers for electrons failed the same check (1.6 eV off, no better than no change), and oxynitrides, the interface's own dipole and the other properties are unchecked.", "properties": {"barrier for holes": {"bar": "missed, with an error in a change of 0.63 eV, where 0.5 was allowed and predicting no change gives 1.03", "least_change_taken_as_resolved": "0.65 eV"}}, "failed": {"barrier for electrons": "an error in a change of 1.63 eV, against a bar of 0.50 and 1.60 for predicting no change"}}, "known_limit": "Against 12 measured cases on GaN and SiC, ten of this method's conduction edges were within about 0.8 eV, as often high as low. MgO's was about 3 eV too low, and that of an oxide of Al and Ti 1.5 eV too high. So a change in the barrier for electrons between insulators was no better than predicting none. Where our DFT code holds a lanthanide's 4f shell in the core, it uses pslibrary's PAW files with an added f projector. That projector was set by agreement with VASP, so a repeat in VASP isn't wholly independent.", "caveats": ["The learned potential treated Sm as Y. DFT has Sm with its 4f shell in the core, so the edges leave out any 4f levels.", "By our own rule, a cell is partly crystallised if its cations' strongest Bragg peak is over half a perfect crystal's. Glassy ones have 0.15 to 0.4 of it, and some lie between.", "The hybrid's gaps of these glasses can miss those of real films by about 2 eV either way. Silica's is 9.9 eV against a measured 8.9 (Afanas'ev and Stesmans, 2000), and MgO's barriers on GaN are 2.3 eV for holes and 0.1 for electrons, against a measured 1.2 and 2.8 (Supardan and colleagues, 2019)."], "quench_ps": 13.8, "partly_crystallised": false, "strongest_bragg_peak_of_the_cations": 0.313, "barriers_ev": {"electrons": 0.881, "holes": 1.257}, "r2scan_gap_at_one_k_point_ev": 2.396, "largest_force_left_ev_angstrom": 0.611, "structure_from_learned_potential": {"lattice_angstrom": [[9.567, 5.524, 0.0], [-9.567, 5.524, 0.0], [0.0, 0.0, 45.692]], "sites_fractional": [["Ga", 0.0072, 0.505, 0.6124], ["Ga", 0.1735, 0.8401, 0.6114], ["Ga", 0.0102, 0.0098, 0.6135], ["Ga", 0.1702, 0.339, 0.6132], ["Ga", 0.3376, 0.671, 0.6158], ["Ga", 0.3445, 0.1767, 0.6122], ["Ga", 0.5072, 0.5038, 0.6151], ["Ga", 0.6771, 0.8354, 0.6147], ["Ga", 0.5024, 0.0033, 0.6163], ["Ga", 0.6728, 0.3358, 0.6109], ["Ga", 0.8436, 0.6692, 0.6154], ["Ga", 0.8399, 0.1711, 0.6146], ["N", 0.1736, 0.6714, 0.5992], ["N", 0.3424, 0.0084, 0.5992], ["N", 0.1759, 0.1748, 0.5997], ["N", 0.3406, 0.5047, 0.6011], ["N", 0.507, 0.837, 0.6019], ["N", 0.5089, 0.3424, 0.5987], ["N", 0.6735, 0.6675, 0.601], ["N", 0.8407, 0.0053, 0.6001], ["N", 0.6705, 0.166, 0.6003], ["N", 0.8396, 0.5033, 0.5992], ["N", 0.0056, 0.8408, 0.5997], ["N", 0.0036, 0.336, 0.5993], ["Ga", 0.1679, 0.667, 0.5569], ["Ga", 0.3354, 0.0013, 0.557], ["Ga", 0.1676, 0.1675, 0.557], ["Ga", 0.3347, 0.5011, 0.5578], ["Ga", 0.5008, 0.8339, 0.5584], ["Ga", 0.501, 0.3351, 0.5566], ["Ga", 0.6675, 0.6665, 0.5579], ["Ga", 0.8341, 0.0007, 0.5575], ["Ga", 0.6667, 0.1654, 0.5575], ["Ga", 0.8344, 0.5012, 0.5569], ["Ga", 0.0002, 0.8341, 0.5573], ["Ga", 0.9999, 0.3331, 0.557], ["N", 0.0, 0.5, 0.5432], ["N", 0.1667, 0.8333, 0.5432], ["N", 0.0, 0.0, 0.5432], ["N", 0.1667, 0.3333, 0.5432], ["N", 0.3333, 0.6667, 0.5432], ["N", 0.3333, 0.1667, 0.5432], ["N", 0.5, 0.5, 0.5432], ["N", 0.6667, 0.8333, 0.5432], ["N", 0.5, 0.0, 0.5432], ["N", 0.6667, 0.3333, 0.5432], ["N", 0.8333, 0.6667, 0.5432], ["N", 0.8333, 0.1667, 0.5432], ["Ga", 0.0, 0.5, 0.5004], ["Ga", 0.1667, 0.8333, 0.5004], ["Ga", 0.0, 0.0, 0.5004], ["Ga", 0.1667, 0.3333, 0.5004], ["Ga", 0.3333, 0.6667, 0.5004], ["Ga", 0.3333, 0.1667, 0.5004], ["Ga", 0.5, 0.5, 0.5004], ["Ga", 0.6667, 0.8333, 0.5004], ["Ga", 0.5, 0.0, 0.5004], ["Ga", 0.6667, 0.3333, 0.5004], ["Ga", 0.8333, 0.6667, 0.5004], ["Ga", 0.8333, 0.1667, 0.5004], ["N", 0.1667, 0.6667, 0.4864], ["N", 0.3333, 1.0, 0.4864], ["N", 0.1667, 0.1667, 0.4864], ["N", 0.3333, 0.5, 0.4864], ["N", 0.5, 0.8333, 0.4864], ["N", 0.5, 0.3333, 0.4864], ["N", 0.6667, 0.6667, 0.4864], ["N", 0.8333, 1.0, 0.4864], ["N", 0.6667, 0.1667, 0.4864], ["N", 0.8333, 0.5, 0.4864], ["N", 0.0, 0.8333, 0.4864], ["N", 1.0, 0.3333, 0.4864], ["Ga", 0.1667, 0.6667, 0.4435], ["Ga", 0.3333, 1.0, 0.4435], ["Ga", 0.1667, 0.1667, 0.4435], ["Ga", 0.3333, 0.5, 0.4435], ["Ga", 0.5, 0.8333, 0.4435], ["Ga", 0.5, 0.3333, 0.4435], ["Ga", 0.6667, 0.6667, 0.4435], ["Ga", 0.8333, 1.0, 0.4435], ["Ga", 0.6667, 0.1667, 0.4435], ["Ga", 0.8333, 0.5, 0.4435], ["Ga", 0.0, 0.8333, 0.4435], ["Ga", 1.0, 0.3333, 0.4435], ["N", 0.0, 0.5, 0.4295], ["N", 0.1667, 0.8333, 0.4295], ["N", 0.0, 0.0, 0.4295], ["N", 0.1667, 0.3333, 0.4295], ["N", 0.3333, 0.6667, 0.4295], ["N", 0.3333, 0.1667, 0.4295], ["N", 0.5, 0.5, 0.4295], ["N", 0.6667, 0.8333, 0.4295], ["N", 0.5, 0.0, 0.4295], ["N", 0.6667, 0.3333, 0.4295], ["N", 0.8333, 0.6667, 0.4295], ["N", 0.8333, 0.1667, 0.4295], ["Ga", 0.0, 0.5, 0.3867], ["Ga", 0.1667, 0.8333, 0.3867], ["Ga", 0.0, 0.0, 0.3867], ["Ga", 0.1667, 0.3333, 0.3867], ["Ga", 0.3333, 0.6667, 0.3867], ["Ga", 0.3333, 0.1667, 0.3867], ["Ga", 0.5, 0.5, 0.3867], ["Ga", 0.6667, 0.8333, 0.3867], ["Ga", 0.5, 0.0, 0.3867], ["Ga", 0.6667, 0.3333, 0.3867], ["Ga", 0.8333, 0.6667, 0.3867], ["Ga", 0.8333, 0.1667, 0.3867], ["N", 0.1667, 0.6667, 0.3727], ["N", 0.3333, 1.0, 0.3727], ["N", 0.1667, 0.1667, 0.3727], ["N", 0.3333, 0.5, 0.3727], ["N", 0.5, 0.8333, 0.3727], ["N", 0.5, 0.3333, 0.3727], ["N", 0.6667, 0.6667, 0.3727], ["N", 0.8333, 1.0, 0.3727], ["N", 0.6667, 0.1667, 0.3727], ["N", 0.8333, 0.5, 0.3727], ["N", 0.0, 0.8333, 0.3727], ["N", 1.0, 0.3333, 0.3727], ["H", 0.3333, 1.0, 0.3504], ["H", 0.1667, 0.1667, 0.3504], ["H", 0.3333, 0.5, 0.3504], ["H", 0.5, 0.8333, 0.3504], ["H", 0.6667, 0.6667, 0.3504], ["H", 0.6667, 0.1667, 0.3504], ["H", 0.8333, 0.5, 0.3504], ["H", 0.0, 0.8333, 0.3504], ["H", 1.0, 0.3333, 0.3504], ["Ga", 0.9944, 0.4982, 0.9992], ["Ga", 0.1687, 0.8296, 0.0012], ["Ga", 0.9999, 0.0095, 0.9998], ["Ga", 0.1591, 0.3341, 0.997], ["Ga", 0.3275, 0.6629, 0.0004], ["Ga", 0.33, 0.167, 0.001], ["Ga", 0.4967, 0.4999, 0.0002], ["Ga", 0.6648, 0.8328, 0.0009], ["Ga", 0.4953, 1.0, 0.0011], ["Ga", 0.6612, 0.3314, 0.9973], ["Ga", 0.8275, 0.6648, 0.0005], ["Ga", 0.8253, 0.1602, 0.001], ["N", 0.162, 0.6607, 0.0147], ["N", 0.3302, 0.9992, 0.0148], ["N", 0.1651, 0.1725, 0.0142], ["N", 0.3266, 0.4959, 0.0135], ["N", 0.4952, 0.8317, 0.014], ["N", 0.4993, 0.335, 0.0137], ["N", 0.6637, 0.6668, 0.0147], ["N", 0.8302, 0.9971, 0.0149], ["N", 0.662, 0.1674, 0.0141], ["N", 0.8279, 0.4975, 0.0134], ["N", 0.9995, 0.8364, 0.0124], ["N", 0.9929, 0.3304, 0.0132], ["Ga", 0.166, 0.6654, 0.0571], ["Ga", 0.3331, 0.0001, 0.0572], ["Ga", 0.1665, 0.1681, 0.0566], ["Ga", 0.3319, 0.4986, 0.0563], ["Ga", 0.4993, 0.833, 0.0568], ["Ga", 0.5009, 0.334, 0.0564], ["Ga", 0.6664, 0.6666, 0.057], ["Ga", 0.8333, 0.9995, 0.0572], ["Ga", 0.6664, 0.1677, 0.0567], ["Ga", 0.8325, 0.499, 0.0562], ["Ga", 1.0, 0.8341, 0.0561], ["Ga", 1.0, 0.3332, 0.0562], ["N", 0.0, 0.5, 0.0708], ["N", 0.1667, 0.8333, 0.0708], ["N", 0.0, 0.0, 0.0708], ["N", 0.1667, 0.3333, 0.0708], ["N", 0.3333, 0.6667, 0.0708], ["N", 0.3333, 0.1667, 0.0708], ["N", 0.5, 0.5, 0.0708], ["N", 0.6667, 0.8333, 0.0708], ["N", 0.5, 0.0, 0.0708], ["N", 0.6667, 0.3333, 0.0708], ["N", 0.8333, 0.6667, 0.0708], ["N", 0.8333, 0.1667, 0.0708], ["Ga", 0.0, 0.5, 0.1137], ["Ga", 0.1667, 0.8333, 0.1137], ["Ga", 0.0, 0.0, 0.1137], ["Ga", 0.1667, 0.3333, 0.1137], ["Ga", 0.3333, 0.6667, 0.1137], ["Ga", 0.3333, 0.1667, 0.1137], ["Ga", 0.5, 0.5, 0.1137], ["Ga", 0.6667, 0.8333, 0.1137], ["Ga", 0.5, 0.0, 0.1137], ["Ga", 0.6667, 0.3333, 0.1137], ["Ga", 0.8333, 0.6667, 0.1137], ["Ga", 0.8333, 0.1667, 0.1137], ["N", 0.1667, 0.6667, 0.1277], ["N", 0.3333, 1.0, 0.1277], ["N", 0.1667, 0.1667, 0.1277], ["N", 0.3333, 0.5, 0.1277], ["N", 0.5, 0.8333, 0.1277], ["N", 0.5, 0.3333, 0.1277], ["N", 0.6667, 0.6667, 0.1277], ["N", 0.8333, 1.0, 0.1277], ["N", 0.6667, 0.1667, 0.1277], ["N", 0.8333, 0.5, 0.1277], ["N", 0.0, 0.8333, 0.1277], ["N", 1.0, 0.3333, 0.1277], ["Ga", 0.1667, 0.6667, 0.1705], ["Ga", 0.3333, 1.0, 0.1705], ["Ga", 0.1667, 0.1667, 0.1705], ["Ga", 0.3333, 0.5, 0.1705], ["Ga", 0.5, 0.8333, 0.1705], ["Ga", 0.5, 0.3333, 0.1705], ["Ga", 0.6667, 0.6667, 0.1705], ["Ga", 0.8333, 1.0, 0.1705], ["Ga", 0.6667, 0.1667, 0.1705], ["Ga", 0.8333, 0.5, 0.1705], ["Ga", 0.0, 0.8333, 0.1705], ["Ga", 1.0, 0.3333, 0.1705], ["N", 0.0, 0.5, 0.1845], ["N", 0.1667, 0.8333, 0.1845], ["N", 0.0, 0.0, 0.1845], ["N", 0.1667, 0.3333, 0.1845], ["N", 0.3333, 0.6667, 0.1845], ["N", 0.3333, 0.1667, 0.1845], ["N", 0.5, 0.5, 0.1845], ["N", 0.6667, 0.8333, 0.1845], ["N", 0.5, 0.0, 0.1845], ["N", 0.6667, 0.3333, 0.1845], ["N", 0.8333, 0.6667, 0.1845], ["N", 0.8333, 0.1667, 0.1845], ["Ga", 0.0, 0.5, 0.2274], ["Ga", 0.1667, 0.8333, 0.2274], ["Ga", 0.0, 0.0, 0.2274], ["Ga", 0.1667, 0.3333, 0.2274], ["Ga", 0.3333, 0.6667, 0.2274], ["Ga", 0.3333, 0.1667, 0.2274], ["Ga", 0.5, 0.5, 0.2274], ["Ga", 0.6667, 0.8333, 0.2274], ["Ga", 0.5, 0.0, 0.2274], ["Ga", 0.6667, 0.3333, 0.2274], ["Ga", 0.8333, 0.6667, 0.2274], ["Ga", 0.8333, 0.1667, 0.2274], ["N", 0.1667, 0.6667, 0.2414], ["N", 0.3333, 1.0, 0.2414], ["N", 0.1667, 0.1667, 0.2414], ["N", 0.3333, 0.5, 0.2414], ["N", 0.5, 0.8333, 0.2414], ["N", 0.5, 0.3333, 0.2414], ["N", 0.6667, 0.6667, 0.2414], ["N", 0.8333, 1.0, 0.2414], ["N", 0.6667, 0.1667, 0.2414], ["N", 0.8333, 0.5, 0.2414], ["N", 0.0, 0.8333, 0.2414], ["N", 1.0, 0.3333, 0.2414], ["H", 0.3333, 1.0, 0.2637], ["H", 0.1667, 0.1667, 0.2637], ["H", 0.3333, 0.5, 0.2637], ["H", 0.5, 0.8333, 0.2637], ["H", 0.6667, 0.6667, 0.2637], ["H", 0.6667, 0.1667, 0.2637], ["H", 0.8333, 0.5, 0.2637], ["H", 0.0, 0.8333, 0.2637], ["H", 1.0, 0.3333, 0.2637], ["O", 0.0132, 0.7377, 0.904], ["Sm", 0.8405, 0.4241, 0.8046], ["Ti", 0.1043, 0.925, 0.8814], ["O", 0.9502, 0.765, 0.8155], ["Ti", 0.491, 0.6787, 0.9429], ["O", 0.1679, 0.8037, 0.9614], ["O", 0.5033, 0.5424, 0.9612], ["Sm", 0.9326, 0.0776, 0.8602], ["O", 0.7134, 0.8442, 0.6544], ["O", 0.885, 0.0417, 0.7016], ["O", 0.8848, 0.0527, 0.7603], ["O", 0.7527, 0.6841, 0.7146], ["Sm", 0.4759, 0.1601, 0.9281], ["O", 0.1307, 0.328, 0.9562], ["Ti", 0.8616, 0.135, 0.7967], ["O", 0.2056, 0.913, 0.8517], ["O", 0.9609, 0.7518, 0.7516], ["Sm", 0.1325, 0.7357, 0.8183], ["O", 0.012, 0.2742, 0.8873], ["O", 0.3204, 0.6527, 0.6558], ["O", 0.7076, 0.9705, 0.8711], ["O", 0.6445, 0.8352, 0.96], ["Sm", 0.1124, 0.4986, 0.7493], ["Ti", 0.0669, 0.465, 0.8699], ["O", 0.0159, 0.0325, 0.9593], ["O", 0.4362, 0.1697, 0.7625], ["Ti", 0.8387, 0.5784, 0.7306], ["Sm", 0.6099, 0.0892, 0.8558], ["O", 0.0123, 0.5063, 0.6526], ["O", 0.5021, 0.4839, 0.6581], ["O", 0.765, 0.9535, 0.8095], ["Sm", 0.8117, 0.5075, 0.9316], ["O", 0.1301, 0.0345, 0.7543], ["O", 0.7937, 0.2172, 0.8246], ["O", 0.4609, 0.8546, 0.8354], ["O", 0.5549, 0.7992, 0.7167], ["Ti", 0.1391, 0.889, 0.7418], ["O", 0.6644, 0.7221, 0.7696], ["O", 0.6804, 0.4783, 0.8214], ["O", 0.3157, 0.8936, 0.7216], ["O", 0.2029, 0.8565, 0.6506], ["Sm", 0.9364, 0.2906, 0.9318], ["O", 0.6573, 0.3297, 0.9563], ["O", 0.4284, 0.3924, 0.8572], ["O", 0.1812, 0.3597, 0.7682], ["O", 0.9704, 0.5456, 0.8458], ["O", 0.8495, 0.2639, 0.7651], ["Sm", 0.8322, 0.6571, 0.8562], ["Sm", 0.1622, 0.6561, 0.928], ["O", 0.0366, 0.0442, 0.6546], ["Sm", 0.665, 0.9801, 0.6785], ["O", 0.2259, 0.609, 0.8837], ["O", 0.0408, 0.5632, 0.7855], ["Sm", 0.3403, 0.1588, 0.8468], ["Sm", 0.894, 0.8431, 0.6797], ["O", 0.9176, 0.8738, 0.8725], ["O", 0.7985, 0.1213, 0.9614], ["O", 0.9811, 0.5567, 0.7153], ["Ti", 0.8715, 0.1606, 0.7315], ["Ti", 0.3965, 0.7924, 0.7354], ["O", 0.5017, 0.0131, 0.9601], ["Sm", 0.1481, 0.6832, 0.6789], ["Sm", 0.327, 0.4942, 0.6833], ["O", 0.201, 0.0041, 0.9158], ["Sm", 0.6278, 0.2571, 0.7379], ["O", 0.2012, 0.247, 0.7031], ["Sm", 0.5308, 0.7862, 0.7987], ["Sm", 0.853, 0.3607, 0.68], ["O", 0.7153, 0.1511, 0.7123], ["Sm", 0.1962, 0.197, 0.9324], ["Ti", 0.4192, 0.0245, 0.7842], ["O", 0.9646, 0.4695, 0.9044], ["O", 0.9863, 0.493, 0.9584], ["Ti", 0.221, 0.3699, 0.8076], ["O", 0.156, 0.3381, 0.654], ["O", 0.6194, 0.6643, 0.845], ["O", 0.0038, 0.314, 0.7107], ["O", 0.4828, 0.1568, 0.8788], ["O", 0.5019, 0.0046, 0.6574], ["O", 0.3389, 0.6855, 0.7666], ["Sm", 0.8938, 0.8701, 0.7828], ["O", 0.4927, 0.6054, 0.9049], ["O", 0.4998, 0.8391, 0.9167], ["Ti", 0.0516, 0.1878, 0.6795], ["O", 0.1472, 0.112, 0.8714], ["O", 0.3864, 0.2056, 0.6521], ["O", 0.4111, 0.3174, 0.9148], ["O", 0.8449, 0.1763, 0.6555], ["O", 0.4788, 0.1082, 0.8186], ["O", 0.3265, 0.6547, 0.9589], ["Ti", 0.5264, 0.4984, 0.8253], ["Ti", 0.5137, 0.4604, 0.8929], ["O", 0.2373, 0.8846, 0.7803], ["O", 0.6959, 0.5086, 0.8922], ["O", 0.6698, 0.3326, 0.6518], ["O", 0.1002, 0.8858, 0.702], ["O", 0.1457, 0.4336, 0.8351], ["O", 0.6801, 0.138, 0.913], ["O", 0.7107, 0.4258, 0.7038], ["O", 0.3307, 0.1681, 0.9617], ["O", 0.8296, 0.6683, 0.9601], ["O", 0.8794, 0.6805, 0.6542], ["Sm", 0.2985, 0.26, 0.7478], ["O", 0.2638, 0.6252, 0.7129], ["Ti", 0.5991, 0.6673, 0.7329], ["Ti", 0.6326, 0.9976, 0.9389], ["Sm", 0.3238, 0.0254, 0.6801], ["O", 0.4531, 0.4941, 0.7263], ["O", 0.4073, 0.5474, 0.8062], ["O", 0.7533, 0.4614, 0.7604], ["Ti", 0.542, 0.3505, 0.6742], ["Sm", 0.5156, 0.7684, 0.8729], ["O", 0.3291, 0.2853, 0.8061], ["Sm", 0.0187, 0.8514, 0.9448], ["O", 0.0253, 0.1746, 0.8136], ["O", 0.5234, 0.9557, 0.7663], ["O", 0.4573, 0.2278, 0.706]]}, "structure_after_r2scan": {"lattice_angstrom": [[9.567, 5.524, 0.0], [-9.567, 5.524, 0.0], [0.0, 0.0, 45.692]], "sites_fractional": [["Ga", 0.0086, 0.5024, 0.6123], ["Ga", 0.1751, 0.8414, 0.6113], ["Ga", 0.0099, 0.0045, 0.6133], ["Ga", 0.1699, 0.3346, 0.6135], ["Ga", 0.3403, 0.673, 0.6151], ["Ga", 0.3448, 0.175, 0.6116], ["Ga", 0.509, 0.5022, 0.6151], ["Ga", 0.6755, 0.8322, 0.6132], ["Ga", 0.5024, 0.0046, 0.6157], ["Ga", 0.673, 0.3338, 0.6104], ["Ga", 0.8457, 0.6655, 0.6148], ["Ga", 0.8403, 0.1673, 0.6141], ["N", 0.1742, 0.6715, 0.5993], ["N", 0.3429, 0.0084, 0.5985], ["N", 0.1748, 0.1713, 0.5996], ["N", 0.3407, 0.5027, 0.6016], ["N", 0.5081, 0.8376, 0.6009], ["N", 0.5095, 0.3411, 0.5984], ["N", 0.6751, 0.6647, 0.6006], ["N", 0.8416, 0.0021, 0.5998], ["N", 0.673, 0.166, 0.5998], ["N", 0.8411, 0.5002, 0.5988], ["N", 0.0053, 0.8375, 0.5992], ["N", 0.005, 0.3334, 0.5992], ["Ga", 0.168, 0.6672, 0.557], ["Ga", 0.3353, 0.0012, 0.5566], ["Ga", 0.1673, 0.1671, 0.557], ["Ga", 0.3347, 0.5006, 0.558], ["Ga", 0.5009, 0.8343, 0.5579], ["Ga", 0.5012, 0.335, 0.5564], ["Ga", 0.6677, 0.6659, 0.5577], ["Ga", 0.8344, 0.0005, 0.5573], ["Ga", 0.667, 0.1653, 0.5573], ["Ga", 0.8347, 0.5008, 0.5567], ["Ga", 0.0001, 0.8338, 0.557], ["Ga", 0.0001, 0.3329, 0.557], ["N", 0.0, 0.5, 0.5432], ["N", 0.1667, 0.8333, 0.5432], ["N", 0.0, 0.0, 0.5432], ["N", 0.1667, 0.3333, 0.5432], ["N", 0.3333, 0.6667, 0.5432], ["N", 0.3333, 0.1667, 0.5432], ["N", 0.5, 0.5, 0.5432], ["N", 0.6667, 0.8333, 0.5432], ["N", 0.5, 0.0, 0.5432], ["N", 0.6667, 0.3333, 0.5432], ["N", 0.8333, 0.6667, 0.5432], ["N", 0.8333, 0.1667, 0.5432], ["Ga", 0.0, 0.5, 0.5004], ["Ga", 0.1667, 0.8333, 0.5004], ["Ga", 0.0, 0.0, 0.5004], ["Ga", 0.1667, 0.3333, 0.5004], ["Ga", 0.3333, 0.6667, 0.5004], ["Ga", 0.3333, 0.1667, 0.5004], ["Ga", 0.5, 0.5, 0.5004], ["Ga", 0.6667, 0.8333, 0.5004], ["Ga", 0.5, 0.0, 0.5004], ["Ga", 0.6667, 0.3333, 0.5004], ["Ga", 0.8333, 0.6667, 0.5004], ["Ga", 0.8333, 0.1667, 0.5004], ["N", 0.1667, 0.6667, 0.4864], ["N", 0.3333, 1.0, 0.4864], ["N", 0.1667, 0.1667, 0.4864], ["N", 0.3333, 0.5, 0.4864], ["N", 0.5, 0.8333, 0.4864], ["N", 0.5, 0.3333, 0.4864], ["N", 0.6667, 0.6667, 0.4864], ["N", 0.8333, 1.0, 0.4864], ["N", 0.6667, 0.1667, 0.4864], ["N", 0.8333, 0.5, 0.4864], ["N", 0.0, 0.8333, 0.4864], ["N", 1.0, 0.3333, 0.4864], ["Ga", 0.1667, 0.6667, 0.4435], ["Ga", 0.3333, 1.0, 0.4435], ["Ga", 0.1667, 0.1667, 0.4435], ["Ga", 0.3333, 0.5, 0.4435], ["Ga", 0.5, 0.8333, 0.4435], ["Ga", 0.5, 0.3333, 0.4435], ["Ga", 0.6667, 0.6667, 0.4435], ["Ga", 0.8333, 1.0, 0.4435], ["Ga", 0.6667, 0.1667, 0.4435], ["Ga", 0.8333, 0.5, 0.4435], ["Ga", 0.0, 0.8333, 0.4435], ["Ga", 1.0, 0.3333, 0.4435], ["N", 0.0, 0.5, 0.4295], ["N", 0.1667, 0.8333, 0.4295], ["N", 0.0, 0.0, 0.4295], ["N", 0.1667, 0.3333, 0.4295], ["N", 0.3333, 0.6667, 0.4295], ["N", 0.3333, 0.1667, 0.4295], ["N", 0.5, 0.5, 0.4295], ["N", 0.6667, 0.8333, 0.4295], ["N", 0.5, 0.0, 0.4295], ["N", 0.6667, 0.3333, 0.4295], ["N", 0.8333, 0.6667, 0.4295], ["N", 0.8333, 0.1667, 0.4295], ["Ga", 0.0, 0.5, 0.3867], ["Ga", 0.1667, 0.8333, 0.3867], ["Ga", 0.0, 0.0, 0.3867], ["Ga", 0.1667, 0.3333, 0.3867], ["Ga", 0.3333, 0.6667, 0.3867], ["Ga", 0.3333, 0.1667, 0.3867], ["Ga", 0.5, 0.5, 0.3867], ["Ga", 0.6667, 0.8333, 0.3867], ["Ga", 0.5, 0.0, 0.3867], ["Ga", 0.6667, 0.3333, 0.3867], ["Ga", 0.8333, 0.6667, 0.3867], ["Ga", 0.8333, 0.1667, 0.3867], ["N", 0.1667, 0.6667, 0.3727], ["N", 0.3333, 1.0, 0.3727], ["N", 0.1667, 0.1667, 0.3727], ["N", 0.3333, 0.5, 0.3727], ["N", 0.5, 0.8333, 0.3727], ["N", 0.5, 0.3333, 0.3727], ["N", 0.6667, 0.6667, 0.3727], ["N", 0.8333, 1.0, 0.3727], ["N", 0.6667, 0.1667, 0.3727], ["N", 0.8333, 0.5, 0.3727], ["N", 0.0, 0.8333, 0.3727], ["N", 1.0, 0.3333, 0.3727], ["H", 0.3333, 1.0, 0.3504], ["H", 0.1667, 0.1667, 0.3504], ["H", 0.3333, 0.5, 0.3504], ["H", 0.5, 0.8333, 0.3504], ["H", 0.6667, 0.6667, 0.3504], ["H", 0.6667, 0.1667, 0.3504], ["H", 0.8333, 0.5, 0.3504], ["H", 0.0, 0.8333, 0.3504], ["H", 1.0, 0.3333, 0.3504], ["Ga", 0.9943, 0.4997, 0.0001], ["Ga", 0.1688, 0.8311, 0.0017], ["Ga", 0.9983, 0.0132, 0.9998], ["Ga", 0.1605, 0.335, 0.998], ["Ga", 0.3275, 0.6628, 0.0011], ["Ga", 0.3263, 0.1675, 0.0011], ["Ga", 0.4955, 0.4996, 0.0006], ["Ga", 0.663, 0.8324, 0.0007], ["Ga", 0.494, 0.9999, 0.0022], ["Ga", 0.6594, 0.3304, 0.999], ["Ga", 0.8259, 0.665, 0.0015], ["Ga", 0.8209, 0.1581, 0.0027], ["N", 0.1623, 0.662, 0.0151], ["N", 0.3292, 0.0008, 0.0151], ["N", 0.1627, 0.1728, 0.0148], ["N", 0.3269, 0.4966, 0.0142], ["N", 0.495, 0.8319, 0.0143], ["N", 0.4969, 0.3344, 0.014], ["N", 0.6619, 0.6672, 0.015], ["N", 0.8278, 0.9956, 0.0154], ["N", 0.6595, 0.1667, 0.0153], ["N", 0.8272, 0.498, 0.0141], ["N", 0.9989, 0.8384, 0.0123], ["N", 0.9912, 0.3298, 0.0134], ["Ga", 0.1662, 0.6656, 0.0573], ["Ga", 0.3331, 0.0005, 0.0573], ["Ga", 0.1662, 0.1681, 0.0568], ["Ga", 0.332, 0.4987, 0.0566], ["Ga", 0.4994, 0.833, 0.0569], ["Ga", 0.5001, 0.3337, 0.0566], ["Ga", 0.6659, 0.6668, 0.0572], ["Ga", 0.8329, 0.999, 0.0575], ["Ga", 0.6658, 0.1675, 0.0574], ["Ga", 0.8323, 0.4992, 0.0566], ["Ga", 0.0001, 0.8348, 0.056], ["Ga", 0.9998, 0.3332, 0.0563], ["N", 0.0, 0.5, 0.0708], ["N", 0.1667, 0.8333, 0.0708], ["N", 0.0, 0.0, 0.0708], ["N", 0.1667, 0.3333, 0.0708], ["N", 0.3333, 0.6667, 0.0708], ["N", 0.3333, 0.1667, 0.0708], ["N", 0.5, 0.5, 0.0708], ["N", 0.6667, 0.8333, 0.0708], ["N", 0.5, 0.0, 0.0708], ["N", 0.6667, 0.3333, 0.0708], ["N", 0.8333, 0.6667, 0.0708], ["N", 0.8333, 0.1667, 0.0708], ["Ga", 0.0, 0.5, 0.1137], ["Ga", 0.1667, 0.8333, 0.1137], ["Ga", 0.0, 0.0, 0.1137], ["Ga", 0.1667, 0.3333, 0.1137], ["Ga", 0.3333, 0.6667, 0.1137], ["Ga", 0.3333, 0.1667, 0.1137], ["Ga", 0.5, 0.5, 0.1137], ["Ga", 0.6667, 0.8333, 0.1137], ["Ga", 0.5, 0.0, 0.1137], ["Ga", 0.6667, 0.3333, 0.1137], ["Ga", 0.8333, 0.6667, 0.1137], ["Ga", 0.8333, 0.1667, 0.1137], ["N", 0.1667, 0.6667, 0.1277], ["N", 0.3333, 1.0, 0.1277], ["N", 0.1667, 0.1667, 0.1277], ["N", 0.3333, 0.5, 0.1277], ["N", 0.5, 0.8333, 0.1277], ["N", 0.5, 0.3333, 0.1277], ["N", 0.6667, 0.6667, 0.1277], ["N", 0.8333, 1.0, 0.1277], ["N", 0.6667, 0.1667, 0.1277], ["N", 0.8333, 0.5, 0.1277], ["N", 0.0, 0.8333, 0.1277], ["N", 1.0, 0.3333, 0.1277], ["Ga", 0.1667, 0.6667, 0.1705], ["Ga", 0.3333, 1.0, 0.1705], ["Ga", 0.1667, 0.1667, 0.1705], ["Ga", 0.3333, 0.5, 0.1705], ["Ga", 0.5, 0.8333, 0.1705], ["Ga", 0.5, 0.3333, 0.1705], ["Ga", 0.6667, 0.6667, 0.1705], ["Ga", 0.8333, 1.0, 0.1705], ["Ga", 0.6667, 0.1667, 0.1705], ["Ga", 0.8333, 0.5, 0.1705], ["Ga", 0.0, 0.8333, 0.1705], ["Ga", 1.0, 0.3333, 0.1705], ["N", 0.0, 0.5, 0.1845], ["N", 0.1667, 0.8333, 0.1845], ["N", 0.0, 0.0, 0.1845], ["N", 0.1667, 0.3333, 0.1845], ["N", 0.3333, 0.6667, 0.1845], ["N", 0.3333, 0.1667, 0.1845], ["N", 0.5, 0.5, 0.1845], ["N", 0.6667, 0.8333, 0.1845], ["N", 0.5, 0.0, 0.1845], ["N", 0.6667, 0.3333, 0.1845], ["N", 0.8333, 0.6667, 0.1845], ["N", 0.8333, 0.1667, 0.1845], ["Ga", 0.0, 0.5, 0.2274], ["Ga", 0.1667, 0.8333, 0.2274], ["Ga", 0.0, 0.0, 0.2274], ["Ga", 0.1667, 0.3333, 0.2274], ["Ga", 0.3333, 0.6667, 0.2274], ["Ga", 0.3333, 0.1667, 0.2274], ["Ga", 0.5, 0.5, 0.2274], ["Ga", 0.6667, 0.8333, 0.2274], ["Ga", 0.5, 0.0, 0.2274], ["Ga", 0.6667, 0.3333, 0.2274], ["Ga", 0.8333, 0.6667, 0.2274], ["Ga", 0.8333, 0.1667, 0.2274], ["N", 0.1667, 0.6667, 0.2414], ["N", 0.3333, 1.0, 0.2414], ["N", 0.1667, 0.1667, 0.2414], ["N", 0.3333, 0.5, 0.2414], ["N", 0.5, 0.8333, 0.2414], ["N", 0.5, 0.3333, 0.2414], ["N", 0.6667, 0.6667, 0.2414], ["N", 0.8333, 1.0, 0.2414], ["N", 0.6667, 0.1667, 0.2414], ["N", 0.8333, 0.5, 0.2414], ["N", 0.0, 0.8333, 0.2414], ["N", 1.0, 0.3333, 0.2414], ["H", 0.3333, 1.0, 0.2637], ["H", 0.1667, 0.1667, 0.2637], ["H", 0.3333, 0.5, 0.2637], ["H", 0.5, 0.8333, 0.2637], ["H", 0.6667, 0.6667, 0.2637], ["H", 0.6667, 0.1667, 0.2637], ["H", 0.8333, 0.5, 0.2637], ["H", 0.0, 0.8333, 0.2637], ["H", 1.0, 0.3333, 0.2637], ["O", 0.0081, 0.7368, 0.9032], ["Sm", 0.8417, 0.4182, 0.8048], ["Ti", 0.1064, 0.9282, 0.8822], ["O", 0.9567, 0.7546, 0.8177], ["Ti", 0.4871, 0.6731, 0.9429], ["O", 0.1681, 0.8081, 0.9622], ["O", 0.5031, 0.5409, 0.9616], ["Sm", 0.9332, 0.0838, 0.8595], ["O", 0.7003, 0.8285, 0.6529], ["O", 0.8769, 0.0274, 0.7009], ["O", 0.885, 0.0423, 0.7591], ["O", 0.7344, 0.6619, 0.7163], ["Sm", 0.4609, 0.1545, 0.9297], ["O", 0.1363, 0.3358, 0.9579], ["Ti", 0.8703, 0.1298, 0.7953], ["O", 0.2081, 0.9158, 0.8532], ["O", 0.9471, 0.7234, 0.7544], ["Sm", 0.1572, 0.724, 0.8228], ["O", 0.0163, 0.2664, 0.8924], ["O", 0.3354, 0.6697, 0.6551], ["O", 0.6879, 0.9647, 0.8685], ["O", 0.6394, 0.8312, 0.9597], ["Sm", 0.1098, 0.4901, 0.7488], ["Ti", 0.063, 0.4541, 0.8713], ["O", 0.0047, 0.0401, 0.9594], ["O", 0.4212, 0.1537, 0.7651], ["Ti", 0.8243, 0.5582, 0.7311], ["Sm", 0.6411, 0.131, 0.8606], ["O", 0.0224, 0.4975, 0.6521], ["O", 0.5107, 0.4867, 0.6579], ["O", 0.7566, 0.951, 0.8072], ["Sm", 0.8027, 0.5018, 0.9325], ["O", 0.1147, 0.0069, 0.7557], ["O", 0.8224, 0.219, 0.8266], ["O", 0.3937, 0.8027, 0.8303], ["O", 0.5483, 0.7871, 0.7176], ["Ti", 0.1239, 0.8614, 0.7438], ["O", 0.65, 0.693, 0.7713], ["O", 0.6746, 0.4688, 0.8235], ["O", 0.302, 0.8912, 0.7216], ["O", 0.2027, 0.8711, 0.6501], ["Sm", 0.9314, 0.287, 0.9358], ["O", 0.6528, 0.3208, 0.9586], ["O", 0.4243, 0.4002, 0.8554], ["O", 0.1684, 0.3435, 0.7696], ["O", 0.9697, 0.5284, 0.8477], ["O", 0.856, 0.257, 0.7649], ["Sm", 0.8393, 0.6575, 0.8585], ["Sm", 0.1682, 0.6619, 0.928], ["O", 0.0345, 0.0251, 0.6546], ["Sm", 0.6452, 0.9638, 0.6779], ["O", 0.2231, 0.6091, 0.8815], ["O", 0.0484, 0.5567, 0.7874], ["Sm", 0.3414, 0.1587, 0.8453], ["Sm", 0.8686, 0.8181, 0.6801], ["O", 0.9203, 0.881, 0.874], ["O", 0.7796, 0.11, 0.9638], ["O", 0.9678, 0.5384, 0.7156], ["Ti", 0.8744, 0.1504, 0.7306], ["Ti", 0.3883, 0.7897, 0.7335], ["O", 0.4927, 0.0054, 0.9614], ["Sm", 0.135, 0.6897, 0.6784], ["Sm", 0.3259, 0.4998, 0.6813], ["O", 0.206, 0.0026, 0.9164], ["Sm", 0.6127, 0.2314, 0.7386], ["O", 0.1788, 0.185, 0.7021], ["Sm", 0.5248, 0.7822, 0.7976], ["Sm", 0.851, 0.351, 0.6796], ["O", 0.7191, 0.1425, 0.712], ["Sm", 0.1824, 0.2014, 0.9277], ["Ti", 0.4104, 0.0101, 0.786], ["O", 0.9637, 0.4646, 0.9048], ["O", 0.9875, 0.4985, 0.9597], ["Ti", 0.222, 0.3619, 0.8082], ["O", 0.1578, 0.3238, 0.6543], ["O", 0.619, 0.6736, 0.8421], ["O", 0.0136, 0.3003, 0.7097], ["O", 0.4886, 0.1817, 0.8798], ["O", 0.5066, 0.0158, 0.6556], ["O", 0.3371, 0.6816, 0.7644], ["Sm", 0.8933, 0.8585, 0.7851], ["O", 0.492, 0.6073, 0.9045], ["O", 0.4795, 0.8327, 0.9178], ["Ti", 0.0391, 0.1676, 0.6784], ["O", 0.1514, 0.1172, 0.8737], ["O", 0.3835, 0.2124, 0.6512], ["O", 0.407, 0.3249, 0.916], ["O", 0.8497, 0.1635, 0.655], ["O", 0.4874, 0.0923, 0.8203], ["O", 0.3255, 0.6495, 0.9602], ["Ti", 0.533, 0.5085, 0.8244], ["Ti", 0.506, 0.4582, 0.8918], ["O", 0.2296, 0.8684, 0.7814], ["O", 0.6856, 0.502, 0.8927], ["O", 0.6696, 0.3331, 0.651], ["O", 0.068, 0.8473, 0.7043], ["O", 0.1333, 0.3971, 0.8385], ["O", 0.6765, 0.1321, 0.9136], ["O", 0.7016, 0.413, 0.7039], ["O", 0.3139, 0.1676, 0.9621], ["O", 0.8203, 0.665, 0.9614], ["O", 0.8898, 0.669, 0.6533], ["Sm", 0.286, 0.2432, 0.7487], ["O", 0.258, 0.629, 0.7114], ["Ti", 0.5831, 0.6497, 0.7347], ["Ti", 0.6213, 0.9896, 0.9399], ["Sm", 0.2691, 0.0382, 0.6827], ["O", 0.4317, 0.4812, 0.7267], ["O", 0.3936, 0.5362, 0.8057], ["O", 0.7413, 0.4411, 0.7608], ["Ti", 0.5392, 0.3447, 0.6736], ["Sm", 0.4859, 0.7618, 0.8716], ["O", 0.323, 0.2736, 0.804], ["Sm", 0.0111, 0.8538, 0.9454], ["O", 0.0264, 0.1457, 0.8119], ["O", 0.5183, 0.9586, 0.7643], ["O", 0.4489, 0.2277, 0.7066]]}, "definitions": "The barrier for holes is the channel's valence edge less the insulator's, and that for electrons is the insulator's conduction edge less the channel's. By our own rule, the glass's valence edge passes over one filled level for every 20 anions, which in oxides usually puts it 0.2 to 0.7 eV under the highest, and with nitrogen can put it further. Its conduction edge passes over up to as many empty levels that are spread over fewer than ten atoms.", "run_times": ["r²SCAN and HSE06 on the channel's crystal in our DFT code (4 atoms): 11 s on 16 vCPUs (Intel Xeon).", "melt, quench and vibrations of the glass with PET-MAD, 6 runs (100 atoms): 1,470 to 1,981 s each on 4 vCPUs (AMD EPYC).", "r²SCAN relaxation of the glass in our DFT code, 6 runs (100 atoms): 334 to 703 s each on 16 vCPUs (Intel Xeon).", "levels of the glass in our DFT code, once with HSE06 and twice with dielectric-dependent PBE0, 6 runs (100 atoms): 313 to 449 s each on 16 vCPUs (AMD EPYC, Intel Xeon).", "melt and quench of the insulator on the channel with PET-MAD, 10 runs (285 atoms): 716 to 1,649 s each on 16 vCPUs (AMD EPYC, Intel Xeon).", "r²SCAN relaxation of the stack in our DFT code, 10 runs (375 atoms): 560 to 1,437 s each on 16 vCPUs (AMD EPYC, Intel Xeon)."]}